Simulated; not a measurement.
{"formula": "WMo3Se8", "space_group": "P-6m2", "property": "second-order optical susceptibility", "method": {"name": "r²SCAN perturbation theory to third order, for the electrons at low frequency with the ions held, on the structure from r²SCAN+rVV10", "program": "The DFT code, with our own scripts for the figures over directions", "known_error": "In our tests on CdTe, ZnGeP₂, GaAs and ZnO, whose gaps in r²SCAN are under 1.5 eV, the largest entries were 1.2, 1.2, 1.35 and 3.2 times those measured with infrared light (ZnO's by Zu et al., arXiv:2304.14532), and a smaller entry was far rougher."}, "notes": ["The response has local fields but no excitons, and keeps r²SCAN's own gap, which is about 1.2 eV on its k-mesh, though a mesh can miss the band edges.", "d is half of χ⁽²⁾, in Voigt's notation with x along a and z along c. Symmetry, and Kleinman's at low frequency, gives the entries that aren't listed, and all change sign in the inverted crystal.", "A powder's d is Kurtz and Perry's root mean square over orientations, which ignores phase matching. The largest d is a size, without its sign.", "Miller's ratio is the powder's d over the cube of the mean linear susceptibility.", "A direction in square brackets is a lattice vector's.", "The values leave out spin–orbit coupling."], "caution": "The crystal's structure or ground state is in some doubt; see the notes after the results.", "values": {"powder_d_pm_per_V": 4.14, "largest_d_with_pump_and_harmonic_polarised_alike_pm_per_V": 6.0, "light_polarised_for_that_d": "along [1 −1 0]", "d_pm_per_V": {"d22": -6.0}, "refractive_indices_for_light_polarised": {"across c": 3.946, "along c": 2.579}, "miller_ratio_pm_per_V": 0.003}, "structure": {"cell": {"a": 3.304, "c": 26.215}, "sites": [["W", "1a", 0, 0, 0], ["Mo", "1b", 0, 0, 0.5], ["Mo", "2h", "1/3", "2/3", 0.2502], ["Se", "2g", 0, 0, 0.187], ["Se", "2g", 0, 0, 0.3135], ["Se", "2h", "1/3", "2/3", 0.0635], ["Se", "2h", "1/3", "2/3", 0.4368]], "relaxed_in": "r²SCAN+rVV10", "starting_structure": "an ordered model of a disordered alloy, made by putting other elements into a structure from the Materials Project or the Crystallography Open Database and relaxing it with the learned potential PET-OMat"}, "ground_state": {"method": "r²SCAN+rVV10", "program": "dft", "energy_above_hull_meV_per_atom": 0, "magnetic_order": "none"}, "notes_on_the_results": {"notes": ["The remaining notes are on the crystal's structure and ground state.", "At its size, the gap in r²SCAN+rVV10 is typically 20 to 40% too narrow, by our tests, and can be under half the real one."]}, "run_times": {"this_property": ["r²SCAN DFPT Raman tensors and χ⁽²⁾ with their ground state (12 atoms, 49 k-points, 392-point k-mesh for the density and further k-points of its own for the field's response): 4.3 min on 16 vCPUs (AMD EPYC)."]}}